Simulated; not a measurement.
{"formula": "LiHCO3", "space_group": "P-1", "property": "electric field gradients and quadrupole couplings", "method": {"name": "r²SCAN+rVV10", "program": "our DFT code", "known_error": "In our tests on 74 crystals, 83 quadrupole couplings of various elements lay typically 10% from the measured ones, and within 25% four times in five, though small ones can be far off."}, "notes": ["The gradients are for atoms at rest. Vzz is the tensor's principal value of largest size. A coupling is the size of eQVzz/h, for the isotope's tabulated quadrupole moment Q (Stone, IAEA, INDC(NDS)-0833, 2021). A site's number counts its element's sites in the structure's order.", "Our tests had no ²H. Where water or a CH₃, NH₃ or NH₄ group turns, a measured coupling is an average, and can be far smaller.", "The remaining notes are on the crystal's structure and ground state.", "The gap in r²SCAN+rVV10 is typically 20 to 30% too narrow, by our tests."], "caution": "Some of these results are doubtful; see the notes after them.", "values": {"sites": {"Li": {"Vzz_1e21_V_per_m2": -0.052, "asymmetry": 0.79, "Vzz_axis": "at 55° to its shortest bond (to O)", "isotope": "7Li", "quadrupole_coupling_size_MHz": 0.05, "highest_NQR_line_MHz": 0.027}, "H": {"Vzz_1e21_V_per_m2": 2.05, "asymmetry": 0.22, "isotope": "2H", "quadrupole_coupling_size_MHz": 0.142, "highest_NQR_line_MHz": 0.114}, "C": {"Vzz_1e21_V_per_m2": 2.82, "asymmetry": 0.73}, "O1": {"Vzz_1e21_V_per_m2": 13.0, "asymmetry": 0.45, "isotope": "17O", "quadrupole_coupling_size_MHz": 8.06, "highest_NQR_line_MHz": 2.33}, "O2": {"Vzz_1e21_V_per_m2": 11.7, "asymmetry": 0.83, "isotope": "17O", "quadrupole_coupling_size_MHz": 7.23, "highest_NQR_line_MHz": 1.96}, "O3": {"Vzz_1e21_V_per_m2": -13.0, "asymmetry": 0.86, "isotope": "17O", "quadrupole_coupling_size_MHz": 8.07, "highest_NQR_line_MHz": 2.18}}}, "structure": {"cell": {"a": 3.222, "b": 5.346, "c": 7.296, "alpha": 111.29, "beta": 102.99, "gamma": 81.61}, "sites": [["Li", "2i", 0.1818, 0.1871, 0.3638], ["H", "2i", 0.0901, 0.7107, 0.0356], ["C", "2i", 0.1608, 0.6424, 0.2872], ["O", "2i", 0.1822, 0.8038, 0.1859], ["O", "2i", 0.0487, 0.4061, 0.1919], ["O", "2i", 0.2544, 0.7431, 0.4746]], "relaxed_in": "r²SCAN+rVV10", "starting_structure": "a guess, made by putting other elements into another crystal's structure, and relaxing or resizing it with learned potentials"}, "ground_state": {"method": "r²SCAN+rVV10", "program": "our DFT code", "energy_above_hull_meV_per_atom": 0, "magnetic_order": "none"}, "repeats": [{"of": "a calculation of field gradients", "report": ["Electric field gradients at Li, by VASP in r²SCAN+rVV10, for the crystal at rest. Vzz is the tensor's principal value of largest size, in 10²¹ V/m², and η its asymmetry. C_Q is the size of eQVzz/h, for ⁷Li, which has spin 3/2 and Q = −40 mb. Every atom is held where it was in our DFT code's calculation of the field gradients.", "Li: Vzz = −0.052 at 57° to its shortest bond (to O) and η = 0.79, so ⁷Li has C_Q = 0.051 MHz and its NQR line at 0.028 MHz.", "Vzz at other sites: H +2.08, C +3.30, O1 +13.1, O2 +11.6 (with η = 0.87, so of unsure sign), O3 −13.1 (with η = 0.84, so of unsure sign).", "In our tests in r²SCAN, gradients of under 10²¹ V/m² differed between the two codes by 0.09 × 10²¹ or more at one site in ten.", "The number of sites follows from the structure, which the repeat holds, so it isn't checked."]}], "notes_on_the_results": {"notes": ["Where the asymmetry is near 1, Vzz's sign and axis say little."]}, "run_times": {"this_property": ["Our DFT code, r²SCAN+rVV10 single point with electric field gradients (12 atoms, 420 k-points): 5 s on 16 vCPUs (AMD EPYC)."]}}